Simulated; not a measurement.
{"formula": "CaCuRhF6", "space_group": "P4_2nm", "property": "dielectric response", "method": {"name": "r²SCAN perturbation theory, at 0 K", "program": "dft", "known_error": "In our tests against measurements, in r²SCAN, electronic permittivities over 5, in transition metals' compounds, were typically 16% too high (12 crystals), and static ones under 20 in those compounds were 13% off (10, mostly measured at room temperature)."}, "notes": ["In our tests on crystals that have gaps under 1.5 eV and no Pb or Bi, the electronic permittivity was up to 40% off.", "Our six compounds of Cu had electronic permittivities 15 to 38% too high.", "The indices and the reflectance, at normal incidence, hold well below the gap and above the vibrations, and the polarisability is by Clausius and Mossotti's relation. A single permittivity is a mean over directions, and the single index and the reflectance follow from the mean electronic permittivity. The principal indices are listed lowest first, and the birefringence is their spread.", "Tensors have x along a and y in the plane of a and b, and a Born tensor is that of the atom at its site's listed position, with a row for each direction of the field. An element's sites are numbered in the structure's order.", "The listed frequencies are harmonic, at Γ and transverse, with each degenerate set given once. Stability away from Γ wasn't calculated.", "The static permittivity is for a cell that keeps its shape, so it leaves out any part from a piezoelectric strain.", "The remaining notes are on the crystal's structure and ground state.", "r²SCAN puts Cu's and Ag's filled d levels too high, so such a compound's gap is typically 1 to 2 eV too narrow, and can close."], "caution": "Some of these results are doubtful; see the notes after them.", "values": {"static_permittivity": 10.4, "electronic_permittivity": 6.77, "ionic_permittivity": 3.67, "refractive_index": 2.6, "principal_refractive_indices": [2.38, 2.707, 2.707], "birefringence": 0.327, "reflectance_below_the_gap": 0.198, "electronic_polarisability_Å3_per_formula_unit": 19.0, "static_permittivity_tensor": [[11.1, 0, 0], [0, 11.1, 0], [0, 0, 9.1]], "electronic_permittivity_tensor": [[7.33, 0, 0], [0, 7.33, 0], [0, 0, 5.66]], "born_charges_e": [{"site": "Ca", "mean": 2.68, "tensor": [[2.6, -0.23, 0], [-0.23, 2.6, 0], [0, 0, 2.85]]}, {"site": "Cu", "mean": 1.16, "tensor": [[0.93, 0.35, 0], [0.35, 0.93, 0], [0, 0, 1.64]]}, {"site": "Rh", "mean": 2.4, "tensor": [[2.41, -0.91, 0], [-0.91, 2.41, 0], [0, 0, 2.38]]}, {"site": "F1", "mean": -1.3, "tensor": [[-1.28, -0.76, 0.88], [-0.76, -1.28, 0.88], [0.74, 0.74, -1.35]]}, {"site": "F2", "mean": -0.67, "tensor": [[-0.26, 0.2, -0.32], [0.2, -0.26, -0.32], [-0.02, -0.02, -1.49]]}, {"site": "F3", "mean": -1.15, "tensor": [[-1.43, -0.89, -0.54], [-0.89, -1.43, -0.54], [-0.34, -0.34, -0.6]]}], "infrared_active_frequencies_cm-1": [57, 65, 107, 140, 158, 181, 183, 203, 213, 229, 264, 290, 290, 305, 305, 336, 415, 430, 450, 455, 467, 491], "permittivity_that_each_adds": [0.01, 0.05, 0.29, 0.38, 0.34, 0.26, 0.0, 0.2, 0.09, 0.11, 0.27, 0.08, 0.0, 0.01, 0.01, 0.28, 0.07, 0.16, 0.63, 0.0, 0.27, 0.15], "other_optical_frequencies_cm-1": [36, 80, 126, 157, 179, 188, 202, 208, 211, 267, 291, 378, 434, 453, 525], "highest_polar_longitudinal_frequency_cm-1": 521}, "structure": {"cell": {"a": 4.928, "c": 9.941}, "sites": [["Ca", "2a", 0, 0, 0], ["Cu", "2a", 0, 0, 0.3288], ["Rh", "2a", 0, 0, 0.6678], ["F", "4c", 0.1813, 0.1813, 0.5086], ["F", "4c", 0.1981, 0.1981, 0.8174], ["F", "4c", 0.21, 0.21, 0.1728]], "relaxed_in": "r²SCAN", "starting_structure": "a calculated one from the Alexandria database"}, "ground_state": {"method": "r²SCAN", "program": "dft", "energy_above_hull_meV_per_atom": 128, "magnetic_order": "none"}, "notes_on_the_results": {"notes": ["The k-mesh may be coarse for the vibrations. It wasn't refined further, since a small error in their forces would change the static permittivity by under 4%.", "The least direct gap is only 0.72 eV in r²SCAN, whose gaps are usually too narrow, so the electronic permittivity and the figures that grow with it may be too large. In our tests r²SCAN's ε∞ was 7% above measurement in GaAs, but 29% in Cu₂O, whose band edge has d states.", "Of the 3.67 that the ions add to the mean permittivity, 0.63 comes from the vibration at 450 cm⁻¹ (kinetic energy 71% F and 28% Rh), 0.38 from that at 140 cm⁻¹ (64% Cu and 25% F) and 0.34 from that at 158 cm⁻¹ (70% F and 20% Ca). The lowest vibration that adds 0.1 or more is at 107 cm⁻¹ (72% F and 17% Cu), and adds 0.29. The polar vibrations' mean frequency, weighted by what each adds and taken over inverse squares, is 201 cm⁻¹. That leaves out those under 107 cm⁻¹, which together add only 0.06.", "The lowest optical vibration's kinetic energy is 100% F, and the highest one's 79% F and 18% Rh."]}, "run_times": {"this_property": ["r²SCAN DFPT Γ-point phonons, permittivity and Born charges with their ground state (18 atoms, 192 k-points, further k-points of its own for the field's response): 4.8 min on 16 vCPUs (Intel Xeon)."]}}